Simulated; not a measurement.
{"material": "amorphous Si₀.₉Mg₀.₁O₁.₉ on InSb", "family": "amorphous insulators on silicon, germanium and other cubic channels", "design": {"channel": "InSb", "host": "Si", "guest": "Mg", "share": 0.1, "nitrogen": 0}, "what": "one periodic stack of amorphous Si₀.₉Mg₀.₁O₁.₉ and InSb(001), with two interfaces", "formula": "In48Mg7O145Sb40Si63", "method": "A stack is periodic, with two abrupt interfaces on InSb(001), and has no native oxide, interlayer, hydrogen or fixed charge. Both of the channel's faces end in In. The insulator has just enough extra anions to take the electrons of the faces' cut bonds. The insulator was melted and quenched between the faces by the learned potential PET-MAD, with every mass set to 25 u, under restraints that keep the channel whole, its back bonds free of anions, the anions apart and the film unpolarised. Then r²SCAN relaxed it for up to about eight steps at one k-point, with the channel's inner planes held, and lined up the two sides by the potentials at their atoms. The insulator's edges are medians over 6 cells of the glass alone, which PET-MAD quenched and r²SCAN relaxed. They are from PBE0 with 1/ε∞ of exact exchange, in one snapshot of PET-MAD's zero-point and 300 K vibrations. The channel's edges are HSE06's at r²SCAN's lattice, with the valence edge raised as spin–orbit coupling raises r²SCAN's. The code is our DFT code, but for the channel's lattice and spin–orbit shift and the glass's ε∞, which are VASP's.", "check_against_measurements": {"summary": "This method failed its check, against internal photoemission from one group on 12 channels and photoemission from seven groups on silicon. Between channels, a change in the insulator's conduction edge over the channel's valence edge was 0.68 eV off (root mean square), where 0.5 was allowed and predicting no change gives 0.70. A change of insulator was 0.69 eV off for electrons, against 0.64, and 0.87 for holes, against 0.92. Without silica, both were about twice as far off as predicting no change. Against internal photoemission, the conduction edges of insulators other than silica lay 0.5 eV too low on silicon, on average, and 0.5 eV too high on germanium. Barriers for holes were 0.7 eV too high on average, and Al₂O₃'s and HfO₂'s on silicon 0.9 to 2.3 eV too high. Nine of the alloy channels weren't compared, SiGe among them. The channel's gap, which the barrier for electrons subtracts, is unchecked, as are the density, the permittivity and the bonds.", "properties": {}}, "caveats": ["The potential feels no long-range field, and it sets where the ions near the interface end up, and so the interface's dipole. Melting eight pairs again in r²SCAN moved their mean barriers by up to 0.7 eV, and the standard errors leave that out.", "A stack has a gap if r²SCAN gives it over 0.3 eV at its one k-point. The others are averaged in, and the mean is unsound if they are the majority.", "By our own rule, a cell is partly crystallised if its cations' strongest Bragg peak is over half a perfect crystal's. Glassy ones have 0.15 to 0.4 of it, and some lie between.", "The hybrid's gaps of these glasses can miss those of real films by about 2 eV either way. Silica's is 9.9 eV against a measured 8.9 (Afanas'ev and Stesmans, 2000)."], "caution": "Some of these results are doubtful; see the notes after them.", "this_stack": {"electron_barrier_ev": 4.577, "hole_barrier_ev": 4.274, "r2scan_gap_at_one_k_point_ev": 0.869}, "mean_of_all_stacks": {"electron_barrier_ev": 4.613, "hole_barrier_ev": 4.239, "percent_with_a_gap": 90.0}, "partly_crystallised": false, "strongest_bragg_peak_of_the_cations": 0.173, "mean_atom_of_the_channel_faces": {"bonds_to_insulator_anions": 2.125, "bonds_to_insulator_cations": 0.125, "bonds_along_the_face": 0.125, "share_with_under_four_bonds": 0.062}, "largest_force_left_ev_angstrom": 0.744, "quench_ps": 13.8, "structure_from_learned_potential": {"lattice_angstrom": [[13.113, 0.0, 0.0], [0.0, 13.113, 0.0], [0.0, 0.0, 35.798]], "sites_fractional": [["In", 0.0032, 0.9819, 0.4611], ["In", 0.2795, 0.278, 0.4514], ["In", 0.9828, 0.5017, 0.4565], ["In", 0.2754, 0.8009, 0.454], ["In", 0.5097, 0.9894, 0.4597], ["In", 0.8111, 0.2328, 0.4827], ["In", 0.5264, 0.531, 0.4394], ["In", 0.766, 0.7164, 0.4669], ["Sb", 0.1202, 0.3759, 0.4109], ["Sb", 0.3899, 0.1267, 0.4113], ["Sb", 0.1284, 0.8871, 0.4084], ["Sb", 0.3703, 0.6457, 0.4089], ["Sb", 0.6465, 0.3664, 0.4154], ["Sb", 0.8709, 0.1166, 0.4182], ["Sb", 0.6387, 0.8637, 0.4157], ["Sb", 0.8783, 0.6323, 0.4064], ["In", 0.9961, 0.2449, 0.3678], ["In", 0.2597, 0.0127, 0.3654], ["In", 0.0069, 0.7561, 0.3643], ["In", 0.2488, 0.5012, 0.3665], ["In", 0.5094, 0.2614, 0.3673], ["In", 0.7423, 0.9965, 0.3676], ["In", 0.5092, 0.7602, 0.3655], ["In", 0.7475, 0.4968, 0.3658], ["Sb", 0.125, 0.125, 0.3205], ["Sb", 0.375, 0.375, 0.3205], ["Sb", 0.125, 0.625, 0.3205], ["Sb", 0.375, 0.875, 0.3205], ["Sb", 0.625, 0.125, 0.3205], ["Sb", 0.875, 0.375, 0.3205], ["Sb", 0.625, 0.625, 0.3205], ["Sb", 0.875, 0.875, 0.3205], ["In", 0.0, 0.0, 0.2747], ["In", 0.25, 0.25, 0.2747], ["In", 0.0, 0.5, 0.2747], ["In", 0.25, 0.75, 0.2747], ["In", 0.5, 0.0, 0.2747], ["In", 0.75, 0.25, 0.2747], ["In", 0.5, 0.5, 0.2747], ["In", 0.75, 0.75, 0.2747], ["Sb", 0.125, 0.375, 0.2289], ["Sb", 0.375, 0.125, 0.2289], ["Sb", 0.125, 0.875, 0.2289], ["Sb", 0.375, 0.625, 0.2289], ["Sb", 0.625, 0.375, 0.2289], ["Sb", 0.875, 0.125, 0.2289], ["Sb", 0.625, 0.875, 0.2289], ["Sb", 0.875, 0.625, 0.2289], ["In", 0.0, 0.25, 0.1832], ["In", 0.25, 0.0, 0.1832], ["In", 0.0, 0.75, 0.1832], ["In", 0.25, 0.5, 0.1832], ["In", 0.5, 0.25, 0.1832], ["In", 0.75, 0.0, 0.1832], ["In", 0.5, 0.75, 0.1832], ["In", 0.75, 0.5, 0.1832], ["Sb", 0.125, 0.125, 0.1374], ["Sb", 0.375, 0.375, 0.1374], ["Sb", 0.125, 0.625, 0.1374], ["Sb", 0.375, 0.875, 0.1374], ["Sb", 0.625, 0.125, 0.1374], ["Sb", 0.875, 0.375, 0.1374], ["Sb", 0.625, 0.625, 0.1374], ["Sb", 0.875, 0.875, 0.1374], ["In", 0.9982, 0.0012, 0.0907], ["In", 0.2401, 0.2607, 0.0921], ["In", 0.0012, 0.5027, 0.092], ["In", 0.2458, 0.7545, 0.0929], ["In", 0.5019, 0.9991, 0.0926], ["In", 0.7537, 0.2397, 0.0915], ["In", 0.5026, 0.5002, 0.0921], ["In", 0.745, 0.7498, 0.0894], ["Sb", 0.1294, 0.3907, 0.0452], ["Sb", 0.3813, 0.1392, 0.0549], ["Sb", 0.1297, 0.8815, 0.0479], ["Sb", 0.3758, 0.632, 0.0497], ["Sb", 0.6381, 0.3791, 0.0507], ["Sb", 0.8694, 0.113, 0.0414], ["Sb", 0.6136, 0.8744, 0.0434], ["Sb", 0.8842, 0.635, 0.0456], ["In", 0.9623, 0.2947, 0.0079], ["In", 0.2579, 0.0234, 0.0086], ["In", 0.0279, 0.7409, 0.998], ["In", 0.2375, 0.5474, 0.0002], ["In", 0.5037, 0.2579, 0.009], ["In", 0.7746, 0.9479, 0.9966], ["In", 0.4534, 0.7822, 0.0], ["In", 0.8116, 0.4532, 0.0142], ["O", 0.627, 0.6301, 0.7525], ["Si", 0.5864, 0.6118, 0.6548], ["O", 0.8343, 0.7817, 0.0015], ["Si", 0.6204, 0.5993, 0.9371], ["O", 0.2126, 0.2309, 0.8336], ["Si", 0.7963, 0.8878, 0.8568], ["Si", 0.7818, 0.7561, 0.9608], ["O", 0.9398, 0.5245, 0.682], ["O", 0.0592, 0.3541, 0.6292], ["Si", 0.8902, 0.7251, 0.6055], ["O", 0.158, 0.1193, 0.7179], ["O", 0.551, 0.1209, 0.6503], ["O", 0.5269, 0.1521, 0.9145], ["O", 0.1441, 0.1925, 0.6529], ["O", 0.3904, 0.3813, 0.4697], ["O", 0.3564, 0.9171, 0.9063], ["O", 0.2156, 0.2905, 0.5121], ["O", 0.0769, 0.9905, 0.6719], ["O", 0.6658, 0.8069, 0.7791], ["O", 0.0603, 0.4678, 0.911], ["O", 0.4407, 0.1353, 0.713], ["Si", 0.8985, 0.839, 0.5334], ["Si", 0.2301, 0.1912, 0.5422], ["Si", 0.2714, 0.525, 0.8352], ["O", 0.7074, 0.0116, 0.5887], ["O", 0.2664, 0.0495, 0.6543], ["O", 0.8098, 0.9111, 0.8127], ["O", 0.738, 0.8668, 0.9488], ["O", 0.3967, 0.2134, 0.86], ["Si", 0.0631, 0.5394, 0.8759], ["O", 0.3101, 0.2214, 0.5754], ["O", 0.4455, 0.3323, 0.6159], ["O", 0.3249, 0.944, 0.8325], ["Si", 0.7068, 0.0339, 0.7264], ["O", 0.6395, 0.6517, 0.8253], ["O", 0.8261, 0.5892, 0.7416], ["O", 0.4368, 0.7009, 0.6004], ["Si", 0.4095, 0.1776, 0.7546], ["Si", 0.8139, 0.4829, 0.5117], ["O", 0.8672, 0.3164, 0.7308], ["O", 0.2607, 0.88, 0.6894], ["O", 0.6108, 0.6617, 0.8983], ["Si", 0.5079, 0.0622, 0.6858], ["O", 0.2408, 0.154, 0.9766], ["O", 0.5145, 0.2242, 0.7734], ["Si", 0.1133, 0.3715, 0.5195], ["O", 0.5117, 0.5725, 0.9573], ["O", 0.5885, 0.1704, 0.8468], ["Si", 0.3115, 0.9919, 0.7916], ["Si", 0.7544, 0.3239, 0.6287], ["O", 0.6966, 0.4955, 0.5257], ["Si", 0.2065, 0.5094, 0.6682], ["Si", 0.2979, 0.293, 0.8585], ["Mg", 0.0727, 0.8859, 0.7109], ["O", 0.0603, 0.9628, 0.8997], ["Si", 0.1449, 0.1411, 0.8165], ["O", 0.6902, 0.668, 0.9655], ["O", 0.6269, 0.6346, 0.4781], ["O", 0.1014, 0.023, 0.9681], ["Si", 0.5723, 0.1966, 0.5191], ["Si", 0.4037, 0.9162, 0.8647], ["O", 0.1899, 0.555, 0.7989], ["O", 0.1619, 0.7851, 0.7385], ["O", 0.2433, 0.9064, 0.5365], ["Si", 0.3654, 0.6536, 0.6855], ["O", 0.6933, 0.2766, 0.8014], ["Si", 0.7067, 0.5708, 0.7266], ["O", 0.765, 0.1965, 0.6237], ["O", 0.4791, 0.7194, 0.7908], ["Si", 0.8848, 0.5029, 0.5913], ["Si", 0.6, 0.7043, 0.787], ["O", 0.6473, 0.2982, 0.9385], ["O", 0.3356, 0.8762, 0.6206], ["O", 0.3142, 0.2525, 0.7544], ["Mg", 0.7853, 0.0665, 0.5441], ["Mg", 0.2067, 0.4432, 0.9166], ["O", 0.9025, 0.1457, 0.5272], ["O", 0.1929, 0.5495, 0.8706], ["O", 0.8349, 0.3874, 0.4838], ["O", 0.4104, 0.3688, 0.5456], ["O", 0.6399, 0.3356, 0.6114], ["O", 0.7663, 0.0885, 0.6914], ["O", 0.3785, 0.7524, 0.9511], ["O", 0.0576, 0.1023, 0.845], ["Si", 0.5521, 0.7196, 0.5868], ["O", 0.5681, 0.8948, 0.5019], ["O", 0.1973, 0.8591, 0.9429], ["Si", 0.6849, 0.6934, 0.864], ["O", 0.6583, 0.2566, 0.7269], ["O", 0.0047, 0.5208, 0.6003], ["Si", 0.3268, 0.9436, 0.6587], ["O", 0.1912, 0.3897, 0.6825], ["O", 0.9748, 0.7081, 0.7104], ["O", 0.7773, 0.2032, 0.8648], ["O", 0.0261, 0.4963, 0.8344], ["O", 0.4061, 0.7885, 0.5312], ["O", 0.7319, 0.1179, 0.9295], ["O", 0.5556, 0.5092, 0.631], ["O", 0.3128, 0.5408, 0.6882], ["Si", 0.4905, 0.1371, 0.871], ["Si", 0.3257, 0.9858, 0.5191], ["O", 0.3177, 0.4986, 0.95], ["O", 0.7969, 0.7947, 0.5145], ["O", 0.8612, 0.0168, 0.6319], ["Si", 0.9318, 0.2328, 0.7107], ["Si", 0.4208, 0.2783, 0.5762], ["O", 0.4287, 0.9798, 0.545], ["O", 0.8635, 0.9411, 0.56], ["Si", 0.8049, 0.1085, 0.8923], ["O", 0.301, 0.6997, 0.6505], ["O", 0.2328, 0.728, 0.5016], ["O", 0.8134, 0.8231, 0.6158], ["O", 0.5046, 0.5074, 0.5044], ["O", 0.5615, 0.3141, 0.5044], ["O", 0.4514, 0.3918, 0.9871], ["Si", 0.9175, 0.6729, 0.7488], ["Si", 0.7779, 0.8574, 0.7741], ["O", 0.1255, 0.1468, 0.9113], ["Si", 0.4624, 0.389, 0.5054], ["O", 0.3493, 0.7242, 0.7222], ["O", 0.0025, 0.6488, 0.8805], ["O", 0.5823, 0.642, 0.5533], ["O", 0.052, 0.9695, 0.7541], ["O", 0.9138, 0.1986, 0.667], ["O", 0.3579, 0.9215, 0.9823], ["Si", 0.111, 0.3041, 0.6652], ["Mg", 0.1643, 0.7054, 0.7827], ["O", 0.3173, 0.908, 0.7584], ["O", 0.6891, 0.1013, 0.7641], ["O", 0.9705, 0.7028, 0.6395], ["O", 0.3938, 0.0776, 0.7818], ["O", 0.3056, 0.4061, 0.8348], ["O", 0.4805, 0.0143, 0.8649], ["O", 0.2027, 0.046, 0.7981], ["Si", 0.1572, 0.0805, 0.6732], ["O", 0.0686, 0.1062, 0.4864], ["O", 0.0192, 0.293, 0.5127], ["O", 0.695, 0.1739, 0.5237], ["O", 0.9526, 0.1287, 0.7324], ["O", 0.012, 0.6236, 0.7757], ["Si", 0.6141, 0.3898, 0.9107], ["O", 0.5634, 0.8361, 0.5727], ["O", 0.8577, 0.5809, 0.4896], ["Si", 0.8275, 0.1189, 0.6542], ["O", 0.1205, 0.6275, 0.9811], ["O", 0.9255, 0.1144, 0.9017], ["Mg", 0.1741, 0.2852, 0.7471], ["O", 0.7827, 0.997, 0.8758], ["O", 0.099, 0.4697, 0.4945], ["O", 0.5159, 0.1206, 0.4923], ["O", 0.834, 0.4032, 0.6112], ["O", 0.8657, 0.7033, 0.9331], ["Si", 0.2763, 0.8237, 0.7295], ["Si", 0.8052, 0.9418, 0.6016], ["O", 0.2836, 0.102, 0.5181], ["O", 0.1335, 0.3995, 0.5628], ["O", 0.2536, 0.7369, 0.5773], ["Si", 0.388, 0.7205, 0.8224], ["O", 0.1136, 0.1624, 0.5542], ["O", 0.7996, 0.646, 0.8686], ["Si", 0.6359, 0.2136, 0.7681], ["O", 0.1214, 0.5957, 0.6786], ["O", 0.5968, 0.1507, 0.9837], ["O", 0.9423, 0.7611, 0.5662], ["Si", 0.5445, 0.3866, 0.6349], ["O", 0.0435, 0.2969, 0.7041], ["Si", 0.0889, 0.9203, 0.9411], ["O", 0.6748, 0.49, 0.9271], ["Si", 0.2803, 0.7856, 0.5367], ["Mg", 0.9527, 0.4317, 0.7233], ["Si", 0.6775, 0.2547, 0.8454], ["O", 0.2647, 0.3231, 0.8991], ["O", 0.4398, 0.9634, 0.6733], ["O", 0.0466, 0.2232, 0.9705], ["Si", 0.0689, 0.515, 0.7927], ["O", 0.8669, 0.7714, 0.7674], ["O", 0.5971, 0.0046, 0.7102], ["Si", 0.8948, 0.7052, 0.8888], ["O", 0.6835, 0.6008, 0.6831], ["O", 0.6959, 0.8169, 0.8634], ["O", 0.8827, 0.4678, 0.5484], ["O", 0.7505, 0.3519, 0.672], ["Si", 0.1011, 0.4449, 0.6026], ["O", 0.893, 0.8216, 0.8727], ["O", 0.4868, 0.6443, 0.6788], ["O", 0.0635, 0.4281, 0.7622], ["Si", 0.3214, 0.8598, 0.9439], ["O", 0.6195, 0.6957, 0.6238], ["O", 0.0026, 0.8487, 0.9579], ["O", 0.3693, 0.6, 0.8366], ["O", 0.1991, 0.4977, 0.6226], ["Si", 0.6249, 0.1752, 0.9411], ["O", 0.2796, 0.752, 0.8072], ["O", 0.5192, 0.2016, 0.5634], ["Si", 0.0238, 0.1692, 0.5208], ["Si", 0.6053, 0.5753, 0.5171], ["Si", 0.9998, 0.6271, 0.6749], ["Si", 0.4393, 0.4671, 0.9521], ["Si", 0.1312, 0.1456, 0.9567], ["Si", 0.0628, 0.0865, 0.7466], ["Si", 0.6615, 0.357, 0.7031], ["O", 0.4923, 0.4161, 0.9145], ["Mg", 0.6199, 0.1291, 0.6057], ["O", 0.6463, 0.358, 0.8685], ["O", 0.9792, 0.8807, 0.5038], ["Si", 0.0405, 0.082, 0.8888], ["O", 0.7738, 0.9353, 0.7393], ["O", 0.6828, 0.4515, 0.7306], ["O", 0.555, 0.3659, 0.6792], ["O", 0.3517, 0.9435, 0.4766], ["O", 0.4361, 0.7979, 0.8549], ["Si", 0.3309, 0.755, 0.612], ["O", 0.0875, 0.182, 0.7784], ["O", 0.8323, 0.614, 0.5993], ["Si", 0.4964, 0.8757, 0.5369]]}, "structure_after_r2scan": {"lattice_angstrom": [[13.113, 0.0, 0.0], [0.0, 13.113, 0.0], [0.0, 0.0, 35.798]], "sites_fractional": [["In", 0.9997, 0.9697, 0.4617], ["In", 0.277, 0.273, 0.45], ["In", 0.9935, 0.509, 0.4556], ["In", 0.2725, 0.7883, 0.453], ["In", 0.5016, 0.9768, 0.459], ["In", 0.8027, 0.2103, 0.4833], ["In", 0.5253, 0.52, 0.4394], ["In", 0.7648, 0.7031, 0.4654], ["Sb", 0.1182, 0.3727, 0.4106], ["Sb", 0.3904, 0.124, 0.4115], ["Sb", 0.1306, 0.8858, 0.4085], ["Sb", 0.373, 0.6388, 0.4091], ["Sb", 0.6487, 0.362, 0.4146], ["Sb", 0.8686, 0.1046, 0.4184], ["Sb", 0.6387, 0.8581, 0.4161], ["Sb", 0.8839, 0.6339, 0.4054], ["In", 0.9922, 0.2395, 0.3685], ["In", 0.2599, 0.0134, 0.3652], ["In", 0.01, 0.7602, 0.3636], ["In", 0.2474, 0.4988, 0.3662], ["In", 0.5085, 0.2603, 0.3672], ["In", 0.7393, 0.9924, 0.3675], ["In", 0.5083, 0.7583, 0.3655], ["In", 0.7481, 0.497, 0.3659], ["Sb", 0.125, 0.125, 0.3205], ["Sb", 0.375, 0.375, 0.3205], ["Sb", 0.125, 0.625, 0.3205], ["Sb", 0.375, 0.875, 0.3205], ["Sb", 0.625, 0.125, 0.3205], ["Sb", 0.875, 0.375, 0.3205], ["Sb", 0.625, 0.625, 0.3205], ["Sb", 0.875, 0.875, 0.3205], ["In", 0.0, 0.0, 0.2747], ["In", 0.25, 0.25, 0.2747], ["In", 0.0, 0.5, 0.2747], ["In", 0.25, 0.75, 0.2747], ["In", 0.5, 0.0, 0.2747], ["In", 0.75, 0.25, 0.2747], ["In", 0.5, 0.5, 0.2747], ["In", 0.75, 0.75, 0.2747], ["Sb", 0.125, 0.375, 0.2289], ["Sb", 0.375, 0.125, 0.2289], ["Sb", 0.125, 0.875, 0.2289], ["Sb", 0.375, 0.625, 0.2289], ["Sb", 0.625, 0.375, 0.2289], ["Sb", 0.875, 0.125, 0.2289], ["Sb", 0.625, 0.875, 0.2289], ["Sb", 0.875, 0.625, 0.2289], ["In", 0.0, 0.25, 0.1832], ["In", 0.25, 0.0, 0.1832], ["In", 0.0, 0.75, 0.1832], ["In", 0.25, 0.5, 0.1832], ["In", 0.5, 0.25, 0.1832], ["In", 0.75, 0.0, 0.1832], ["In", 0.5, 0.75, 0.1832], ["In", 0.75, 0.5, 0.1832], ["Sb", 0.125, 0.125, 0.1374], ["Sb", 0.375, 0.375, 0.1374], ["Sb", 0.125, 0.625, 0.1374], ["Sb", 0.375, 0.875, 0.1374], ["Sb", 0.625, 0.125, 0.1374], ["Sb", 0.875, 0.375, 0.1374], ["Sb", 0.625, 0.625, 0.1374], ["Sb", 0.875, 0.875, 0.1374], ["In", 0.9999, 0.9981, 0.0891], ["In", 0.24, 0.2596, 0.0922], ["In", 0.0292, 0.4705, 0.0974], ["In", 0.2539, 0.7473, 0.0926], ["In", 0.5014, 0.9991, 0.0931], ["In", 0.7579, 0.2379, 0.0887], ["In", 0.5105, 0.4911, 0.0912], ["In", 0.747, 0.751, 0.0918], ["Sb", 0.144, 0.3939, 0.04], ["Sb", 0.3837, 0.1397, 0.053], ["Sb", 0.1444, 0.8835, 0.0479], ["Sb", 0.3685, 0.6108, 0.0474], ["Sb", 0.6523, 0.3845, 0.0454], ["Sb", 0.8687, 0.1065, 0.0366], ["Sb", 0.6134, 0.8735, 0.0433], ["Sb", 0.8676, 0.6492, 0.0353], ["In", 0.9983, 0.2618, 0.0065], ["In", 0.2725, 0.0188, 0.005], ["In", 0.0427, 0.74, 0.0019], ["In", 0.2608, 0.5917, 0.9801], ["In", 0.5191, 0.252, 0.0097], ["In", 0.7208, 0.9862, 0.9875], ["In", 0.4439, 0.7772, 0.0056], ["In", 0.8303, 0.4468, 0.0018], ["O", 0.6178, 0.6163, 0.7477], ["Si", 0.5719, 0.5963, 0.6526], ["O", 0.7823, 0.7388, 0.0037], ["Si", 0.5949, 0.5756, 0.9302], ["O", 0.1902, 0.2018, 0.8329], ["Si", 0.781, 0.8603, 0.8542], ["Si", 0.7511, 0.743, 0.9598], ["O", 0.919, 0.5016, 0.6787], ["O", 0.0469, 0.3348, 0.628], ["Si", 0.8808, 0.7059, 0.605], ["O", 0.1378, 0.0949, 0.7165], ["O", 0.5255, 0.0929, 0.6485], ["O", 0.5126, 0.1232, 0.9125], ["O", 0.1298, 0.1729, 0.6516], ["O", 0.394, 0.371, 0.4677], ["O", 0.3327, 0.8702, 0.9044], ["O", 0.2104, 0.2815, 0.5104], ["O", 0.059, 0.9707, 0.6687], ["O", 0.6399, 0.7925, 0.7775], ["O", 0.039, 0.4394, 0.913], ["O", 0.4248, 0.1013, 0.7135], ["Si", 0.8919, 0.8234, 0.5337], ["Si", 0.2225, 0.1811, 0.54], ["Si", 0.2442, 0.4983, 0.8362], ["O", 0.6946, 0.9889, 0.5887], ["O", 0.2507, 0.0284, 0.6544], ["O", 0.7916, 0.8879, 0.8104], ["O", 0.7162, 0.8585, 0.9519], ["O", 0.3749, 0.1859, 0.8595], ["Si", 0.0445, 0.5159, 0.8792], ["O", 0.3028, 0.2074, 0.5733], ["O", 0.434, 0.3185, 0.614], ["O", 0.2981, 0.9159, 0.8319], ["Si", 0.6903, 0.0104, 0.7224], ["O", 0.6452, 0.6273, 0.8195], ["O", 0.8146, 0.5614, 0.7395], ["O", 0.4188, 0.686, 0.5981], ["Si", 0.3955, 0.1468, 0.7546], ["Si", 0.8081, 0.4643, 0.5108], ["O", 0.8464, 0.2932, 0.7279], ["O", 0.2362, 0.8575, 0.6892], ["O", 0.5834, 0.6282, 0.8894], ["Si", 0.4886, 0.0318, 0.6843], ["O", 0.256, 0.1096, 0.9591], ["O", 0.499, 0.199, 0.7715], ["Si", 0.1086, 0.3626, 0.5186], ["O", 0.4867, 0.5474, 0.9503], ["O", 0.5647, 0.1407, 0.8441], ["Si", 0.2948, 0.9666, 0.791], ["Si", 0.7414, 0.3062, 0.6254], ["O", 0.6977, 0.496, 0.5284], ["Si", 0.1919, 0.4872, 0.6685], ["Si", 0.2741, 0.2646, 0.8586], ["Mg", 0.0642, 0.8629, 0.7071], ["O", 0.0413, 0.9433, 0.9029], ["Si", 0.1243, 0.1125, 0.8146], ["O", 0.6599, 0.655, 0.9557], ["O", 0.625, 0.6238, 0.4773], ["O", 0.0739, 0.0398, 0.9663], ["Si", 0.5678, 0.1807, 0.5194], ["Si", 0.3795, 0.8845, 0.8631], ["O", 0.1623, 0.5267, 0.7995], ["O", 0.1448, 0.7604, 0.7379], ["O", 0.2272, 0.8951, 0.534], ["Si", 0.3504, 0.6333, 0.6836], ["O", 0.6764, 0.2481, 0.7993], ["Si", 0.6942, 0.551, 0.7232], ["O", 0.7493, 0.1778, 0.6207], ["O", 0.4678, 0.6787, 0.7903], ["Si", 0.8766, 0.4847, 0.5895], ["Si", 0.5886, 0.6811, 0.7844], ["O", 0.6311, 0.2718, 0.9357], ["O", 0.311, 0.8562, 0.6197], ["O", 0.2998, 0.2202, 0.7534], ["Mg", 0.7841, 0.0588, 0.5487], ["Mg", 0.1679, 0.3814, 0.9284], ["O", 0.8978, 0.1365, 0.5284], ["O", 0.1692, 0.5306, 0.8708], ["O", 0.805, 0.3619, 0.4868], ["O", 0.4068, 0.3521, 0.543], ["O", 0.6282, 0.3248, 0.6081], ["O", 0.7475, 0.0683, 0.6877], ["O", 0.3334, 0.7274, 0.9587], ["O", 0.0379, 0.0642, 0.8417], ["Si", 0.5347, 0.7077, 0.5858], ["O", 0.5498, 0.8745, 0.5003], ["O", 0.181, 0.8716, 0.9511], ["Si", 0.6721, 0.6651, 0.861], ["O", 0.6386, 0.238, 0.7241], ["O", 0.9954, 0.5033, 0.6003], ["Si", 0.3054, 0.9195, 0.6587], ["O", 0.1776, 0.3671, 0.682], ["O", 0.9588, 0.6816, 0.7105], ["O", 0.753, 0.1731, 0.8632], ["O", 0.9996, 0.4784, 0.8378], ["O", 0.3863, 0.7748, 0.5294], ["O", 0.7179, 0.0881, 0.9282], ["O", 0.5412, 0.4962, 0.6276], ["O", 0.298, 0.5211, 0.688], ["Si", 0.468, 0.1087, 0.8696], ["Si", 0.3113, 0.9736, 0.517], ["O", 0.2999, 0.4686, 0.9453], ["O", 0.7926, 0.7743, 0.5145], ["O", 0.8506, 0.0004, 0.6297], ["Si", 0.9171, 0.2139, 0.7087], ["Si", 0.4132, 0.2635, 0.5743], ["O", 0.4132, 0.966, 0.5434], ["O", 0.8535, 0.9243, 0.56], ["Si", 0.7887, 0.0805, 0.8896], ["O", 0.2849, 0.677, 0.6483], ["O", 0.2132, 0.7178, 0.4991], ["O", 0.8021, 0.8027, 0.6152], ["O", 0.5074, 0.4925, 0.5037], ["O", 0.5613, 0.2979, 0.5041], ["O", 0.4392, 0.3646, 0.9826], ["Si", 0.9002, 0.652, 0.7489], ["Si", 0.7547, 0.837, 0.7718], ["O", 0.1079, 0.1305, 0.904], ["Si", 0.4639, 0.375, 0.5041], ["O", 0.3359, 0.7057, 0.7197], ["O", 0.9848, 0.6257, 0.8861], ["O", 0.5677, 0.6337, 0.5517], ["O", 0.0304, 0.9431, 0.7506], ["O", 0.8985, 0.1812, 0.6647], ["O", 0.3656, 0.9053, 0.9786], ["Si", 0.0955, 0.2842, 0.6644], ["Mg", 0.1436, 0.6776, 0.7814], ["O", 0.3021, 0.8874, 0.7565], ["O", 0.6712, 0.0786, 0.7597], ["O", 0.9589, 0.6833, 0.6396], ["O", 0.3817, 0.0503, 0.7838], ["O", 0.2786, 0.3789, 0.8361], ["O", 0.4528, 0.9855, 0.8656], ["O", 0.1865, 0.0231, 0.7942], ["Si", 0.1395, 0.06, 0.6711], ["O", 0.0595, 0.0986, 0.4853], ["O", 0.0139, 0.2854, 0.5103], ["O", 0.6889, 0.1543, 0.5249], ["O", 0.9326, 0.1064, 0.7293], ["O", 0.99, 0.6132, 0.7793], ["Si", 0.5954, 0.3631, 0.9074], ["O", 0.5431, 0.8245, 0.5721], ["O", 0.8541, 0.5543, 0.4845], ["Si", 0.8126, 0.1015, 0.6517], ["O", 0.1132, 0.6222, 0.9767], ["O", 0.9081, 0.0932, 0.8986], ["Mg", 0.1621, 0.2388, 0.7418], ["O", 0.7668, 0.9684, 0.8742], ["O", 0.1004, 0.4637, 0.4949], ["O", 0.5111, 0.1059, 0.4923], ["O", 0.8231, 0.3824, 0.6071], ["O", 0.8465, 0.7015, 0.9345], ["Si", 0.2589, 0.7994, 0.7294], ["Si", 0.7934, 0.9208, 0.6011], ["O", 0.2719, 0.0905, 0.5155], ["O", 0.126, 0.3845, 0.5624], ["O", 0.2341, 0.7212, 0.5749], ["Si", 0.3711, 0.6879, 0.8192], ["O", 0.1066, 0.1553, 0.553], ["O", 0.7833, 0.6192, 0.8725], ["Si", 0.6195, 0.1905, 0.7648], ["O", 0.104, 0.5703, 0.679], ["O", 0.5956, 0.1189, 0.9816], ["O", 0.9354, 0.7453, 0.5665], ["Si", 0.5332, 0.3738, 0.632], ["O", 0.0313, 0.2716, 0.7037], ["Si", 0.067, 0.9246, 0.947], ["O", 0.6527, 0.4655, 0.9231], ["Si", 0.2605, 0.7731, 0.5348], ["Mg", 0.9072, 0.4239, 0.725], ["Si", 0.6547, 0.2246, 0.8427], ["O", 0.2427, 0.2883, 0.8999], ["O", 0.4193, 0.9324, 0.6734], ["O", 0.1025, 0.2478, 0.963], ["Si", 0.0369, 0.4971, 0.7954], ["O", 0.8369, 0.7458, 0.7645], ["O", 0.5827, 0.975, 0.7061], ["Si", 0.8777, 0.6844, 0.8909], ["O", 0.6709, 0.5806, 0.6797], ["O", 0.6814, 0.789, 0.8619], ["O", 0.8836, 0.455, 0.5461], ["O", 0.7368, 0.3323, 0.6688], ["Si", 0.091, 0.4269, 0.6023], ["O", 0.8784, 0.7948, 0.8694], ["O", 0.4718, 0.6247, 0.6769], ["O", 0.0138, 0.419, 0.7635], ["Si", 0.3003, 0.8423, 0.9461], ["O", 0.6023, 0.6841, 0.6228], ["O", 0.9862, 0.8536, 0.9673], ["O", 0.3438, 0.572, 0.8356], ["O", 0.1885, 0.478, 0.6229], ["Si", 0.6096, 0.1497, 0.9382], ["O", 0.2689, 0.7227, 0.7997], ["O", 0.5112, 0.1847, 0.5629], ["Si", 0.0174, 0.1624, 0.5199], ["Si", 0.603, 0.5669, 0.517], ["Si", 0.9829, 0.6028, 0.6743], ["Si", 0.421, 0.4369, 0.9475], ["Si", 0.1415, 0.1377, 0.9476], ["Si", 0.0396, 0.0604, 0.7444], ["Si", 0.6482, 0.3378, 0.7001], ["O", 0.4733, 0.384, 0.9101], ["Mg", 0.5986, 0.0973, 0.6047], ["O", 0.6261, 0.3286, 0.8655], ["O", 0.9716, 0.8678, 0.504], ["Si", 0.0226, 0.0571, 0.8863], ["O", 0.7569, 0.913, 0.7364], ["O", 0.6715, 0.4318, 0.7278], ["O", 0.543, 0.3517, 0.6762], ["O", 0.3403, 0.9329, 0.4746], ["O", 0.4166, 0.7705, 0.8504], ["Si", 0.3111, 0.7356, 0.61], ["O", 0.0654, 0.154, 0.7768], ["O", 0.8231, 0.5955, 0.5977], ["Si", 0.4781, 0.8602, 0.5354]]}, "definitions": "The barrier for holes is the channel's valence edge less the insulator's, and that for electrons is the insulator's conduction edge less the channel's. By our own rule, the glass's valence edge passes over one filled level for every 20 anions, which in oxides usually puts it 0.2 to 0.7 eV under the highest, and with nitrogen can put it further. Its conduction edge passes over up to as many empty levels that are spread over fewer than ten atoms.", "notes_on_the_results": {"caveats": ["The channel has next to no gap in this calculation, and any that the real one has would lower the barrier for electrons."]}, "run_times": ["r²SCAN and HSE06 on the channel's crystal in our DFT code (8 atoms): 59 s on 16 vCPUs (AMD EPYC).", "melt, quench and vibrations of the glass with PET-MAD, 6 runs (116 atoms): 1,085 to 1,237 s each on 4 vCPUs (Intel Xeon).", "r²SCAN relaxation of the glass in our DFT code, 6 runs (116 atoms): 180 to 485 s each on 16 vCPUs (AMD EPYC, Intel Xeon).", "levels of the glass in our DFT code, once with HSE06 and twice with dielectric-dependent PBE0, 6 runs (116 atoms): 208 to 313 s each on 16 vCPUs (AMD EPYC).", "melt and quench of the insulator on the channel with PET-MAD, 10 runs (303 atoms): 1,390 to 2,011 s each on 16 vCPUs (AMD EPYC).", "r²SCAN relaxation of the stack in our DFT code, 10 runs (303 atoms): 459 to 1,261 s each on 16 vCPUs (AMD EPYC, Intel Xeon)."]}